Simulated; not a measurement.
{"formula": "Ge5Te4Se", "space_group": "I4/mmm", "property": "quasiparticle band gap", "method": {"name": "G₀W₀ from HSE06, without phonons or spin–orbit coupling", "program": "dft", "known_error": "In our tests on six crystals whose gaps in r²SCAN are too narrow to start from, G₀W₀ from HSE06 without spin–orbit coupling was 0.1 to 0.5 eV wider than the measured gap."}, "notes": ["Spin–orbit coupling on Te can narrow the gap by tenths of an eV or more where its p or d states form a band edge, above all a degenerate one.", "The DFT code gives the quasiparticle levels, and our own scripts extrapolate them in plane waves and k-points and interpolate them onto a denser mesh of k-points.", "Coordinates of k are in the reciprocal axes of the conventional cell."], "values": {"band_gap_eV": 0.38, "gap_type": "direct", "valence_top_at": "zone-boundary point k = (0.5, 0, 0.5)", "conduction_bottom_at": "zone-boundary point k = (0.5, 0, 0.5)", "least_direct_gap_eV": 0.38, "numerical_error_eV": 0.06, "quasiparticle_weight_at_valence_top": 0.78, "quasiparticle_weight_at_conduction_bottom": 0.78, "gap_between_the_same_states_in_HSE06_eV": 0.36, "gap_between_the_same_states_with_bare_exchange_eV": 3.1, "band_gap_with_spin_orbit_eV": null}, "structure": {"cell": {"a": 4.158, "c": 29.33}, "sites": [["Ge", "2a", 0, 0, 0], ["Ge", "4e", 0, 0, 0.2013], ["Ge", "4e", 0, 0, 0.4046], ["Te", "4e", 0, 0, 0.0994], ["Te", "4e", 0, 0, 0.3012], ["Se", "2b", 0, 0, 0.5]], "relaxed_in": "r²SCAN+rVV10", "starting_structure": "a calculated one from the Materials Project"}, "ground_state": {"method": "r²SCAN+rVV10", "program": "dft", "energy_above_hull_meV_per_atom": 70, "band_gap_eV": 0.08, "band_gap_with_spin_orbit_eV": 0.0, "magnetic_order": "none"}, "notes_on_the_results": {"notes": ["On 72 k-points, with the screening and the empty bands cut off at 100 eV, G₀W₀'s gap is an unconverged 0.24 eV. Extrapolating the mesh, from 25 and 72 points, changes that by 0.00 eV. Extrapolating the basis, by runs with harder PAW files and cutoffs of up to 260 eV on a coarser mesh, and by a remainder that is fitted to higher cutoffs in small cells, changes it by +0.13 eV. The numerical error is about ±0.06 eV, mostly from the basis.", "Spin–orbit coupling leaves r²SCAN with little or no gap, so its effect isn't estimated.", "The gap with spin–orbit coupling isn't given. The coupling's effect is taken from r²SCAN's band edges, and without a hybrid the crystal has hardly any gap."]}, "run_times": {"this_property": ["G₀W₀@HSE06 quasiparticle energies with their ground state, 4 runs (10 atoms): from 29 s (25 k-points, 651 bands, 100 eV screening cutoff) to 3.1 min (2×2×2 k-mesh, 2,489 bands, 260 eV screening cutoff) on 16 vCPUs (AMD EPYC), summing to 5.0 min.", "G₀W₀@HSE06 quasiparticle energies with their ground state (10 atoms, 72 k-points, 651 bands, 100 eV screening cutoff): 37 s on 60 vCPUs (AMD EPYC).", "G₀W₀@HSE06 quasiparticle energies with their ground state (10 atoms, 2×2×2 k-mesh, 651 bands, 100 eV screening cutoff): 42 s on 4 vCPUs (AMD EPYC).", "r²SCAN+rVV10 single point with band energies (10 atoms, 128 k-points, bands at 15 k-points): 11 s on 4 vCPUs (AMD EPYC).", "r²SCAN single point, 2 runs (10 atoms): 9 s (243 k-points) and 10 s (49 k-points) on 4 vCPUs (AMD EPYC).", "r²SCAN single point with band energies, 4 runs (10 atoms, 128 k-points): from 8 s (bands at 8 k-points) to 30 s (bands at 40 k-points) on 4 vCPUs (AMD EPYC), summing to 64 s.", "r²SCAN+SOC single point with band energies (10 atoms, 81 k-points, with a search for the band edges over many further k-points): 2.7 min on 16 vCPUs (AMD EPYC).", "r²SCAN single point with band energies (10 atoms, 128 k-points, bands at 3 k-points): 10 s on 4 vCPUs (AMD EPYC).", "Together these used 2.8 vCPU-hours."]}}